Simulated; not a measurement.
{"formula": "TiPtGe", "space_group": "F-43m", "property": "point defect", "of": {"defect": "P on Ge's site"}, "method": {"name": "r²SCAN supercell at one k-point, searched from several starting structures in PBEsol, corrected for its size, and set against HSE06's band edges", "program": "VASP 6.6.1, with our DFT code for the band edges and the permittivity, and pydefect 0.10.1 for the correction", "known_error": "Twenty donors' levels were 0.15 eV from measured ones on average, but the seven deeper than 0.1 eV were 0.4 off and the worst 1.4; formation energies were 0.5 eV off for Schottky and Frenkel pairs, nearly all in halides, and a like calculation of neutral oxygen vacancies was 0.8 eV off."}, "notes": ["Charges from +1 to −1 were calculated, in a supercell of 48 atoms whose images lie 10.3 Å apart. There, at one mean-value k-point, away from Γ, VASP relaxed eight defect structures with PBEsol, and then, with r²SCAN, the best at each charge that the defect held. A relaxation stops, often at its first step in the second functional, once it is predicted to gain under 4 meV more in the first or 8 meV in the second, and that gain is counted. One that runs out of steps may have up to 50 meV left. The size correction (after Kumagai and Oba) uses a static permittivity of 22.", "Only the nearest neighbours are listed, so longer bonds may be left out.", "The remaining notes are on the crystal's structure and ground state.", "In an intermetallic compound, boride, carbide or silicide of a transition metal, the gap in r²SCAN can be too wide as well as too narrow.", "With spin–orbit coupling a gap in r²SCAN is usually too narrow, so it needn't be nearer the real one than the gap without."], "caution": "Some of these results are doubtful; see the notes after them.", "structure": {"cell": {"a": 5.948}, "sites": [["Ti", "4a", 0, 0, 0], ["Pt", "4c", 0.25, 0.25, 0.25], ["Ge", "4b", 0.5, 0.5, 0.5]], "relaxed_in": "r²SCAN", "starting_structure": "a calculated one from the Materials Project"}, "values": {"host_band_gap_eV": 1.63, "stable_charges": [1, 0], "further_charges_may_be_stable": true, "transition_levels": [{"charges": "+1/0", "above_valence_band_eV": 1.61, "below_conduction_band_eV": 0.02, "kind": "shallow donor"}], "formation_energy_with_fermi_level_at_valence_band_top_eV": {"+1": -0.32, "0": 1.29}, "formation_energy_with_fermi_level_in_mid_gap_eV": 0.49, "growth_for_these_energies": {"favours_the_defect": "most", "chemical_potentials_from_elements_at_0_K_eV": {"P": -0.87, "Ge": -0.53}, "in_equilibrium_with": ["solid PtP₂ from the Materials Project", "solid TiP from the Materials Project", "solid TiPt₃ from the Materials Project"]}}, "ground_state": {"method": "r²SCAN", "program": "our DFT code", "energy_above_hull_meV_per_atom": 0, "magnetic_order": "none"}, "notes_on_the_results": {"notes": ["Aligned by the mean electrostatic potential, HSE06's valence-band top lies 0.20 eV below r²SCAN's, and its conduction-band bottom 0.33 eV above r²SCAN's, whose gap is 1.09 eV with the supercell's settings. These values leave out spin–orbit coupling, which narrows the ground state's gap by 0.13 eV. Unless it is said below, a deep level stays put while those edges move, so its depth changes by that edge's shift.", "The level (+1/0) is shallow: no deeper state of its electron was found by a search that began in PBEsol, and a hydrogen-like model with a calculated band mass of 0.59 free-electron masses binds it by roughly 0.016 eV.", "At a charge of +1, it has 4 Pt at 2.51 Å and 6 Ti at 2.99 Å, where Ge had 4 Pt at 2.58 Å and 6 Ti at 2.97 Å.", "This method can miss carriers that trap themselves on low-spin Co in its oxides, so it may miss one on Pt here, and a shallow level may in truth be deep. At a charge of −1 the extra electrons spread widely from each of the search's usual starting structures that settled in PBEsol, whose conduction band lies too low. So four distorted starting structures were relaxed again at a k-point where that band lies 0.35 eV higher. None gave a settled structure with those electrons localised in the gap. A DX centre isn't ruled out.", "With the Fermi level less than 0.32 eV above the valence-band top its energy is below zero, so it would form until it had pushed the Fermi level back."]}, "run_times": {"this_property": ["Our DFT code, r²SCAN single point (3 atoms, 6×6×6 k-mesh): 4 s on 4 vCPUs (AMD EPYC).", "Our DFT code, HSE06 single point with band energies (3 atoms, 7×7×7 k-mesh, bands at 3 k-points): 24 s on 16 vCPUs (AMD EPYC).", "Our DFT code, r²SCAN single point with band energies (3 atoms, 7×7×7 k-mesh, bands at 4 k-points): 6 s on 4 vCPUs (AMD EPYC).", "Our DFT code, r²SCAN DFPT Γ-point phonons, permittivity and Born charges with their ground state (3 atoms, 7×7×7 k-mesh, further k-points of its own for the field's response): 13 s on 4 vCPUs (AMD EPYC).", "pydefect, finite-size charge corrections, 7 runs: 2 s each on 4 vCPUs (Intel Xeon), summing to 14 s.", "Its runs, timed or not, include those on the perfect crystal, and any on an element, but not those behind its hull of competing phases."]}}